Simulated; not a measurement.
{"formula": "LiNpMo2O8", "space_group": "C2", "property": "relaxed structure and formation energy", "method": {"name": "r²SCAN+U (U = 1 eV on Np and 2.7 eV on Mo)", "program": "dft", "known_error": "On 18 oxides and halides of Np and Pu in our tests, each left out of the fit of its elements' energies, it missed measured formation enthalpies by 0.04 eV per atom on average, but, partly against estimated enthalpies, it put some halides 0.05 to 0.27 too low."}, "notes": ["A learned potential took the relaxation's first steps, and DFT finished it. No distortion of lower symmetry was looked for, except any that an order of spins or orbitals brings, so the crystal may be unstable against one.", "The values with spin–orbit coupling rest on a further run, with no atom moved and the spins started along c. All the others leave it out.", "The hull is built from a list of measured and predicted phases of these elements, in the same method. Most of those were relaxed by a learned potential and then loosely by DFT, which in a few left the potential's cell as it was.", "The energies of the metals with a U, and of O₂, F₂ and Cl₂, each have a shift that is fitted to measured formation enthalpies.", "A label such as Mo1 counts that element's sites, in the structure's order.", "The formation energy is relative to bcc Li, Np's fitted energy, Mo's fitted energy and O₂'s fitted energy.", "Our list of phases has no other structure of this formula, so none was compared.", "The moments on neptunium are the spins alone, without the orbital moment, which opposes the spin and is usually as large or larger. The real moments on neptunium, and their order, may be quite different, or they may vanish.", "Neptunium has no stable isotope, so this crystal is radioactive.", "The formation energy isn't corrected for spin–orbit coupling.", "In our tests on NpO₂ and PuO₂, the gap in r²SCAN+U was 0.9 to 1.4 eV too narrow (against the measured gaps in McCleskey et al., J. Appl. Phys. 113, 013515, 2013).", "With spin–orbit coupling a gap in r²SCAN+U is usually too narrow, so it needn't be nearer the real one than the gap without.", "r²SCAN+U can choose the wrong magnetic order, or give one to a crystal that really has none."], "caution": "Some of these results are doubtful; see the notes after them.", "structure": {"cell": {"a": 7.402, "b": 11.432, "c": 5.186, "beta": 133.87}, "sites": [["Li", "2a", 0, 0, 0], ["Np", "2b", 0, 0.7099, 0.5], ["Mo", "2a", 0, 0.4553, 0], ["Mo", "2b", 0, 0.1997, 0.5], ["O", "4c", 0.1512, 0.5426, 0.9107], ["O", "4c", 0.1528, 0.1178, 0.4015], ["O", "4c", 0.233, 0.3681, 0.3809], ["O", "4c", 0.2357, 0.2835, 0.8858]], "relaxed_in": "r²SCAN+U (U = 1 eV on Np and 2.7 eV on Mo)", "before_relaxation": {"source": "a calculated one from the Open Quantum Materials Database", "left_out_as_compressed": true, "compared_with": "the relaxed cell, which is over 3% larger"}}, "values": {"formation_energy_eV_per_atom": -2.425, "energy_above_hull_meV_per_atom": 36, "band_gap_eV": 1.01, "gap_is_direct": true, "least_direct_gap_eV": 1.01, "density_g_per_cm3": 5.92, "volume_Å3_per_atom": 13.18, "magnetic_order": "ferromagnetic", "kind_of_order_is_decided_in_this_method": true, "net_moment_μB_per_formula_unit": 4.0, "band_gap_with_spin_orbit_eV": 0.73, "dimensions_of_bonding": 3, "is_polar": true, "nearest_neighbours_Å": {"Mo–O": 1.77, "Li–O": 2.04, "Np–O": 2.42}, "neighbours": {"Li": "6 O (2 at 2.04, 2 at 2.34 and 2 at 2.77 Å, the nearest two 97° apart) [2 more O at 2.95 Å]", "Np": "8 O (2 at 2.42, 2 at 2.46 and 4 at 2.48 Å) [NpO₈ triangular dodecahedron]", "Mo1 and Mo2": "4 O at 1.77 to 1.79 Å [MoO₄ tetrahedron, angles 106 to 117°]", "O1": "1 Mo at 1.78 Å, 1 Li at 2.34 Å and 1 Np at 2.48 Å", "O2": "1 Mo at 1.79 Å, 1 Li at 2.04 Å and 1 Np at 2.48 Å", "O3": "1 Mo at 1.77 Å, 1 Np at 2.42 Å and 1 Li at 2.77 Å", "O4": "1 Mo at 1.77 Å and 1 Np at 2.46 Å"}, "shortest_distances_of_other_pairs_Å": {"Li–Mo": 3.45, "Li–Np": 3.59, "Np–Mo": 3.7, "Mo–Mo": 3.86}, "lowest_mixture_of_other_formulas": [{"formula": "Li2Mo2O7", "space_group": "P-1", "share_of_atoms": 0.458, "formation_energy_eV_per_atom": -2.119, "structure_is_by_analogy": true}, {"formula": "NpO2", "space_group": "Fm-3m", "share_of_atoms": 0.25, "formation_energy_eV_per_atom": -3.662, "structure_is_from": "the Materials Project"}, {"formula": "Mo9O26", "space_group": "P2/c", "share_of_atoms": 0.182, "formation_energy_eV_per_atom": -1.916, "structure_is_from": "the Materials Project"}, {"formula": "MoO2", "space_group": "P4_2/mnm", "share_of_atoms": 0.109, "formation_energy_eV_per_atom": -2.052, "structure_is_from": "the Materials Project"}], "energy_above_that_mixture_meV_per_atom": 36}, "notes_on_the_results": {"notes": ["The crystal's relaxation moved far from the starting structure.", "The crystal's relaxation began in space group I-4 with 12 atoms in the primitive cell, and didn't keep that symmetry.", "Through its 6 O, Li shares edges with 2 Np, and corners with 2 Np and 6 Mo. Through its 8 O, Np shares edges with 2 Li, and corners with 2 Li and 8 Mo. Through its 4 O, Mo1 shares corners with 4 Li and 4 Np. Through its 4 O, Mo2 shares corners with 2 Li and 4 Np.", "Occupations of the f and d shells' natural orbitals, out of 1 for each spin, with U = 2.7 eV on Mo and 1 eV on Np: Np, majority 0.98, 0.97 × 3, 0.04, 0.03, 0.02 and minority 0.04, 0.03, 0.02 × 4, 0.01; Mo1, majority 0.42, 0.40 × 3, 0.38 and minority 0.40, 0.39 × 2, 0.38, 0.37; Mo2, majority 0.41 × 2, 0.40 × 2, 0.39 and minority 0.40, 0.39 × 3, 0.36. These 5f orbitals are found without spin–orbit coupling, which would mix them, so the real states are combinations of them.", "The electrons with a U may settle in several states, and this is the lowest that a search found in this cell. The orbitals with a U have less symmetry than the starting structure, and the atoms were free to follow. An order of f orbitals can distort a crystal far more here than it really does.", "The band gap is direct, at Γ. Both edges of the gap belong to the majority spin. The conduction bands are as low at a point near k = (0, 0.35, 0), to within 0.01 eV. Here k is in the reciprocal axes of the conventional cell."]}, "run_times": {"relaxation_and_ground_state": ["The learned potential PET-OMat, first guess at the structure, which DFT may not use (12 atoms): 11 s on 4 vCPUs (Intel Xeon).", "r²SCAN+U single point, 19 runs (spin-polarised): from 29 s (12 atoms, 32 k-points, light settings) to 2.6 min (12 atoms, 75 k-points) on 4 vCPUs (Intel Xeon), summing to 24 min.", "r²SCAN+U single point, 7 runs (spin-polarised): from 20 s (24 atoms, 24 k-points, light settings) to 26 min (48 atoms, 96 k-points) on 16 vCPUs, summing to 38 min.", "r²SCAN+U search for the lowest filling of the orbitals, 3 runs (12 atoms, 16 k-points, spin-polarised, light settings): 34 s to 2.7 min each on 4 vCPUs (Intel Xeon), summing to 5.1 min.", "r²SCAN+U relaxation, 2 runs (12 atoms, spin-polarised): 40 s (60 k-points, 3 steps) and 8.5 min (245 k-points, 21 steps) on 16 vCPUs (Intel Xeon).", "r²SCAN+U single point with band energies, 2 runs (12 atoms, 384 k-points, spin-polarised): 58 s (bands at 20 k-points) and 89 s (bands at 124 k-points) on 16 vCPUs (Intel Xeon).", "r²SCAN+U single point with band energies (12 atoms, 36 k-points, bands at 16 k-points, spin-polarised): 48 s on 4 vCPUs (Intel Xeon).", "r²SCAN+U+SOC single point with band energies, 2 runs (12 atoms, 36 k-points): 2.1 min (bands at 16 k-points) and 6.4 min (with a search for the band edges over many further k-points) on 16 vCPUs (Intel Xeon).", "Together these used 18 vCPU-hours."]}}